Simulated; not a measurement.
{"material": "amorphous SiO₂/largely crystalline HfO₂ with an oxide layer of 50% Sr and 50% Y", "family": "dipole layers between amorphous silica and largely crystalline hafnia", "design": {"dopant": "Sr", "codopant": "Y", "share": 50}, "added_cations_1e14_per_cm2": {"Sr": 3.63, "Y": 3.63}, "method": "Learned potentials made this structure. NEP89 quenched the two films, and PET-MAD relaxed them, and then, with every mass set to 25 u, melted the middle of the stack at 5000 K, held it at 3200 K for 4.5 ps, cooled it to 1400 K in 9 ps and then to 100 K, and relaxed it. r²SCAN at 500 eV (PAW, Γ point, dipole correction) then relaxed it for up to 12 steps, towards 0.12 eV/Å. Atoms tagged 0 stayed where the potentials put them, and those tagged 2 moved as one body. The undoped stacks' and crystalline oxides' values were calculated beforehand in the DFT code, with the same PAW files. A threshold shift is the vacuum step of a blank, which is the same stack with a layer of HfO₂, less this stack's.", "check_against_measurements": "This method missed its check: for six elements, differences between mean shifts were 0.32 V off, where 0.25 was allowed and predicting no change gives 0.44. That supports a large change's direction, and not its size. The other quantities are unchecked. Measured with Sr alone, in other stacks: the most negative of five caps of unknown dose (Kirsch et al., Applied Physics Letters, 2008), whose shifts were 0.25 to 0.6 V in size (Sivasubramani et al., VLSI Symposium 2007). Measured with Y alone, in other stacks: −0.14 V for 0.1 nm of its oxide, and −0.22 V for 0.7 nm (Zheng et al., IEEE Transactions on Electron Devices, 2022).", "limits": "There is no silicon channel, gate metal or fixed charge, and the layer was put at the interface by hand. The potentials have no explicit long-range electrostatics. PET-MAD's energies favour large dipoles more than r²SCAN's do, so it probably exaggerates differences between layers. The slab's free faces can set its gap. The melt's height is fixed by an assumed volume for each oxide, which the added thickness mostly repeats.", "note": "This is one small glass. Its step scatters from glass to glass by 0.6 to 1.2 V, depending on the layer, so only the mean of many is a prediction. A state's shares are as the DFT code divides it among the atoms, and another division would give other shares.", "zero_of_the_shifts": "The blank only adds HfO₂ to HfO₂, which should shift nothing, yet its vacuum step lies 0.26 ± 0.05 V from that of the stack with no layer, for an unknown cause. So the zero of these shifts is unsure by about that much, and those from the blank were mostly more negative than the measured ones.", "threshold_shift_of_all_cells_V": {"mean": -0.611, "standard_error": 0.078, "cells": 128, "mean_from_the_stack_with_no_layer": -0.346}, "r2SCAN": {"vacuum_step_hafnia_less_silica_eV": -0.645, "slab_gap_eV": 4.152, "highest_filled_state_shares": {"Si": 0.04, "O": 0.94, "Hf": 0.0, "Sr": 0.02, "Y": 0.0}, "lowest_empty_state_shares": {"Si": 0.21, "O": 0.7, "Hf": 0.02, "Sr": 0.06, "Y": 0.02}, "threshold_shift_V": -0.881, "largest_force_left_eV_per_angstrom": 0.465, "dopants": {"Sr": {"effective_coordination_number": 4.89, "oxygen_bond_angstrom": 2.461, "share_of_its_oxygens_on_Si": 0.72, "share_of_its_oxygens_on_Hf": 0.39}, "Y": {"effective_coordination_number": 5.36, "oxygen_bond_angstrom": 2.249, "share_of_its_oxygens_on_Si": 0.5, "share_of_its_oxygens_on_Hf": 0.61}}, "Si_O_Si_bridges": 41, "oxygens_on_one_Si": 14, "O_O_bonds": 0}, "structure_from_the_learned_potentials": {"cell_angstrom": [10.5, 10.5, 29.0], "elements": "Si Si O O Si O Si O Si Si O O O O O O Si O O Si O O Si O O O O O Si O O O O Si O O Si Si O O Si O Si Si O O Si Si O O O O O O Si O O O O O O O Si O O Si O Si Si O O Si O O O Hf Hf O Hf Hf O Hf Hf O O O O O O Hf O O O O O O O O O Hf Hf O O O Hf Hf O O O Hf O O O O Hf O Hf O O Hf Hf O Hf Hf Hf Hf O O O O O Hf O Hf O O O O O Hf O O O Hf O O O Sr O O O Y Sr O O O Y Sr Y Sr O Y", "tags": "101011110001111000100001101100000001100111100011101010011100011000010001112212221112122122111221222121121112122221211122121121211122221121211122111111111111111111", "positions_angstrom": [[0.212, 0.827, 12.711], [3.743, 7.962, 6.269], [2.416, 2.389, 16.218], [6.683, 7.696, 8.164], [1.872, 6.218, 14.824], [1.287, 7.827, 9.649], [8.448, 9.654, 11.548], [2.737, 5.659, 9.355], [7.82, 4.75, 7.322], [2.595, 2.684, 7.598], [5.491, 1.182, 6.435], [7.384, 1.394, 14.163], [5.067, 8.541, 12.142], [5.196, 2.294, 15.409], [7.646, 8.442, 12.261], [7.615, 5.301, 8.84], [2.109, 6.927, 8.578], [10.08, 1.79, 8.435], [6.297, 6.718, 10.626], [6.416, 6.373, 9.048], [4.412, 10.348, 8.397], [3.906, 3.559, 7.918], [4.159, 0.345, 6.861], [7.338, 0.163, 10.911], [3.071, 9.495, 15.098], [9.396, 4.462, 7.159], [4.129, 3.14, 12.913], [4.77, 1.277, 11.054], [6.806, 7.455, 6.552], [1.114, 6.364, 7.446], [6.284, 1.548, 8.932], [2.072, 2.208, 9.035], [2.573, 7.153, 5.417], [4.028, 4.717, 9.039], [5.128, 5.672, 8.386], [0.492, 1.411, 11.138], [0.036, 8.848, 9.347], [6.64, 1.864, 7.366], [7.368, 5.939, 6.297], [10.471, 1.827, 13.937], [1.598, 9.306, 14.434], [2.968, 0.532, 18.116], [7.034, 5.676, 14.648], [9.496, 8.738, 6.624], [3.752, 9.564, 5.969], [1.523, 3.654, 6.925], [6.74, 2.621, 14.978], [0.746, 1.35, 9.508], [4.392, 4.016, 10.44], [0.493, 5.216, 5.229], [6.53, 2.796, 11.338], [6.892, 3.44, 7.089], [0.386, 9.719, 15.422], [9.544, 8.254, 8.185], [1.056, 6.641, 5.854], [1.547, 4.822, 14.097], [9.512, 9.007, 10.553], [0.919, 10.231, 9.207], [3.296, 7.754, 7.833], [2.926, 1.389, 6.708], [8.011, 1.134, 6.969], [1.43, 7.66, 14.145], [4.866, 2.929, 11.549], [10.473, 7.84, 5.672], [5.292, 7.533, 5.936], [9.605, 1.288, 6.941], [10.063, 10.273, 6.559], [6.359, 1.389, 10.504], [0.107, 3.94, 6.221], [7.954, 8.522, 6.082], [10.096, 2.412, 5.832], [6.265, 7.496, 12.057], [3.234, 2.468, 19.701], [8.025, 9.511, 15.971], [1.866, 4.207, 21.954], [8.586, 0.706, 23.336], [7.047, 2.562, 18.319], [4.585, 7.712, 21.76], [3.339, 0.708, 23.345], [6.0, 2.458, 22.235], [3.48, 6.085, 15.081], [1.665, 9.453, 18.554], [1.815, 2.512, 18.231], [9.837, 4.211, 21.75], [8.443, 2.471, 19.797], [9.836, 0.709, 21.754], [4.635, 2.462, 23.712], [5.67, 9.506, 20.04], [4.585, 0.712, 21.758], [0.753, 5.958, 22.236], [0.489, 2.457, 20.039], [0.374, 7.818, 18.206], [8.426, 6.009, 19.895], [9.834, 7.71, 21.751], [1.866, 7.71, 21.955], [5.656, 0.901, 18.017], [9.884, 2.461, 23.71], [7.444, 9.459, 23.759], [7.443, 5.954, 23.765], [7.045, 9.5, 17.787], [6.0, 9.458, 22.238], [5.695, 4.203, 18.124], [5.625, 7.66, 18.151], [2.193, 2.459, 23.771], [9.434, 7.765, 19.645], [9.562, 0.736, 19.586], [3.193, 6.043, 19.801], [2.194, 9.459, 23.77], [0.423, 9.527, 20.132], [3.338, 7.709, 23.347], [7.115, 0.708, 21.944], [4.585, 4.216, 21.76], [1.865, 0.709, 21.957], [0.433, 0.691, 18.04], [0.752, 2.458, 22.239], [5.747, 2.448, 20.088], [6.956, 5.943, 18.392], [5.733, 5.953, 20.085], [9.884, 9.455, 23.71], [8.589, 7.705, 23.337], [9.612, 4.219, 19.611], [7.442, 2.456, 23.759], [4.441, 0.696, 19.673], [4.325, 7.764, 19.696], [0.752, 9.458, 22.239], [1.684, 5.957, 18.335], [7.116, 4.209, 21.945], [2.933, 7.79, 17.903], [8.22, 4.343, 18.092], [1.105, 6.128, 16.271], [7.112, 7.706, 21.952], [3.338, 4.208, 23.346], [9.884, 5.956, 23.707], [8.588, 4.206, 23.335], [0.49, 5.886, 20.01], [8.137, 7.626, 17.938], [4.635, 5.959, 23.722], [7.779, 2.673, 16.241], [2.192, 5.959, 23.766], [4.32, 4.244, 19.604], [3.111, 9.41, 19.961], [5.499, 9.509, 16.265], [4.637, 9.461, 23.716], [5.998, 5.956, 22.243], [8.404, 9.499, 19.613], [6.601, 4.118, 14.325], [8.24, 0.782, 17.895], [6.331, 9.833, 14.023], [6.376, 6.539, 13.373], [9.311, 10.435, 12.658], [2.925, 4.342, 18.023], [3.51, 3.796, 14.839], [10.148, 4.028, 15.407], [8.626, 5.786, 14.77], [0.41, 4.102, 18.001], [6.326, 6.22, 16.025], [9.191, 0.744, 15.717], [3.616, 9.649, 10.377], [4.02, 0.699, 16.277], [9.612, 7.658, 15.961], [1.42, 10.207, 13.024], [4.495, 7.614, 16.262]]}, "structure_after_r2SCAN": {"cell_angstrom": [10.5, 10.5, 29.0], "elements": "Si Si O O Si O Si O Si Si O O O O O O Si O O Si O O Si O O O O O Si O O O O Si O O Si Si O O Si O Si Si O O Si Si O O O O O O Si O O O O O O O Si O O Si O Si Si O O Si O O O Hf Hf O Hf Hf O Hf Hf O O O O O O Hf O O O O O O O O O Hf Hf O O O Hf Hf O O O Hf O O O O Hf O Hf O O Hf Hf O Hf Hf Hf Hf O O O O O Hf O Hf O O O O O Hf O O O Hf O O O Sr O O O Y Sr O O O Y Sr Y Sr O Y", "tags": "101011110001111000100001101100000001100111100011101010011100011000010001112212221112122122111221222121121112122221211122121121211122221121211122111111111111111111", "positions_angstrom": [[0.121, 1.092, 12.611], [3.743, 7.962, 6.269], [2.315, 2.867, 15.755], [6.683, 7.696, 8.164], [1.822, 6.666, 14.403], [1.289, 7.843, 9.633], [8.523, 9.804, 11.485], [2.725, 5.649, 9.332], [7.82, 4.75, 7.322], [2.595, 2.684, 7.598], [5.491, 1.182, 6.435], [6.763, 1.876, 13.654], [5.088, 8.878, 11.754], [5.276, 3.056, 15.565], [7.658, 8.586, 12.062], [7.615, 5.301, 8.84], [2.109, 6.927, 8.578], [10.08, 1.79, 8.435], [6.284, 6.733, 10.611], [6.416, 6.373, 9.048], [4.412, 10.348, 8.397], [3.906, 3.559, 7.918], [4.159, 0.345, 6.861], [7.507, 0.405, 10.883], [3.277, 9.879, 14.638], [9.396, 4.462, 7.159], [4.215, 3.271, 12.944], [4.898, 1.396, 11.144], [6.806, 7.455, 6.552], [1.114, 6.364, 7.446], [6.284, 1.548, 8.932], [2.072, 2.208, 9.035], [2.573, 7.153, 5.417], [4.028, 4.717, 9.039], [5.128, 5.672, 8.386], [0.344, 1.575, 11.034], [0.075, 8.88, 9.312], [6.64, 1.864, 7.366], [7.368, 5.939, 6.297], [10.307, 2.156, 13.744], [1.732, 9.694, 14.235], [2.795, 1.052, 17.572], [6.94, 6.121, 14.399], [9.496, 8.738, 6.624], [3.752, 9.564, 5.969], [1.523, 3.654, 6.925], [6.655, 3.112, 14.65], [0.735, 1.38, 9.473], [4.339, 4.054, 10.457], [0.493, 5.216, 5.229], [6.583, 3.043, 11.163], [6.892, 3.44, 7.089], [0.757, 10.067, 15.476], [9.544, 8.254, 8.185], [1.056, 6.641, 5.854], [1.552, 5.287, 13.641], [9.614, 9.157, 10.537], [0.967, 10.267, 9.177], [3.296, 7.754, 7.833], [2.926, 1.389, 6.708], [8.011, 1.134, 6.969], [1.425, 8.137, 13.755], [4.955, 3.056, 11.577], [10.473, 7.84, 5.672], [5.292, 7.533, 5.936], [9.605, 1.288, 6.941], [10.063, 10.273, 6.559], [6.439, 1.558, 10.501], [0.107, 3.94, 6.221], [7.954, 8.522, 6.082], [10.096, 2.412, 5.832], [6.208, 7.771, 11.85], [3.069, 2.986, 19.211], [8.091, 10.053, 15.646], [1.69, 4.746, 21.473], [8.41, 1.245, 22.855], [6.827, 3.08, 17.909], [4.408, 8.251, 21.28], [3.163, 1.247, 22.864], [5.824, 2.997, 21.754], [3.409, 6.572, 14.751], [1.488, 9.96, 17.928], [1.679, 3.038, 17.744], [9.66, 4.75, 21.269], [8.259, 3.013, 19.375], [9.659, 1.248, 21.273], [4.459, 3.001, 23.231], [5.494, 10.021, 19.601], [4.409, 1.251, 21.277], [0.576, 6.497, 21.755], [0.325, 2.97, 19.562], [0.235, 8.28, 17.734], [8.278, 6.508, 19.443], [9.658, 8.249, 21.27], [1.689, 8.249, 21.474], [5.478, 1.35, 17.636], [9.707, 3.0, 23.229], [7.267, 9.998, 23.278], [7.266, 6.493, 23.284], [6.945, 9.991, 17.421], [5.824, 9.997, 21.757], [5.526, 4.756, 17.717], [5.51, 8.207, 17.741], [2.016, 2.998, 23.29], [9.303, 8.26, 19.18], [9.394, 1.28, 19.167], [3.014, 6.565, 19.31], [2.017, 9.998, 23.289], [0.297, 10.087, 19.579], [3.161, 8.248, 22.866], [6.938, 1.247, 21.463], [4.409, 4.755, 21.279], [1.689, 1.248, 21.476], [0.194, 1.299, 17.507], [0.576, 2.997, 21.758], [5.578, 2.991, 19.609], [6.807, 6.452, 17.966], [5.546, 6.492, 19.634], [9.708, 9.994, 23.229], [8.412, 8.244, 22.856], [9.443, 4.728, 19.131], [7.265, 2.995, 23.278], [4.216, 1.175, 19.207], [4.154, 8.292, 19.226], [0.575, 9.997, 21.758], [1.532, 6.472, 17.856], [6.939, 4.748, 21.464], [2.801, 8.298, 17.379], [8.032, 4.818, 17.623], [0.968, 6.578, 15.793], [6.935, 8.245, 21.471], [3.161, 4.747, 22.865], [9.708, 6.495, 23.226], [8.412, 4.745, 22.854], [0.329, 6.404, 19.531], [8.023, 8.126, 17.496], [4.458, 6.498, 23.241], [7.962, 3.09, 15.644], [2.015, 6.498, 23.285], [4.148, 4.781, 19.145], [2.933, 9.93, 19.396], [5.522, 10.019, 15.866], [4.46, 10.0, 23.235], [5.822, 6.495, 21.762], [8.272, 10.0, 19.192], [6.509, 4.607, 13.981], [8.021, 1.325, 17.547], [6.383, 10.164, 13.686], [6.122, 7.048, 13.295], [9.322, 10.544, 12.678], [2.795, 4.857, 17.494], [3.51, 4.32, 14.683], [10.082, 4.498, 14.878], [8.525, 6.287, 14.383], [0.261, 4.61, 17.524], [6.274, 6.633, 15.796], [9.337, 1.238, 15.671], [3.491, 9.95, 10.392], [4.062, 1.235, 15.844], [9.536, 8.14, 15.528], [1.422, 10.635, 12.904], [4.461, 8.128, 15.828]]}, "run_times": ["melt and quench of 2 cells with the learned potential PET-MAD, 64 runs (162 atoms): 1,998 to 7,492 s each on 4 vCPUs (AMD EPYC, Intel Xeon).", "r²SCAN relaxation, 128 runs (162 atoms): 122 to 1,138 s each on 16 vCPUs (AMD EPYC, Intel Xeon).", "HSE06 single point, 4 runs (162 atoms): 464 to 1,174 s each on 16 vCPUs (AMD EPYC, Intel Xeon)."]}